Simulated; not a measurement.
{"material": "amorphous Ge₂₈Te₆₂Se₁₀", "nominal_atomic_percent": {"Ge": 28.0, "Se": 10.0, "Te": 62.0}, "how_its_cells_were_made": "A learned potential (a NEP) cooled 6 melts of about 100 atoms (starting temperature 1200 K) at 0.7 K/ps, under 0.3 GPa, and another, PET-MAD, annealed them. VASP, in r²SCAN+rVV10 without spin, then relaxed each glass's atoms and volume at 0 K. The melts were cooled under a load, which was chosen to bring six trial glasses near their measured densities. So fast a quench leaves more disorder than a real glass has, and the composition may really crystallise or unmix.", "cell": "Number 2 of 6. One cell's values scatter about the glass's.", "atoms_in_the_cell": {"Ge": 28, "Se": 10, "Te": 62}, "structure": {"method": "A learned potential's quench, last relaxed in r²SCAN+rVV10 by our DFT code.", "cubic_cell_side_angstrom": 14.978, "positions_angstrom": {"Ge": [[12.52, 13.81, 0.3], [6.66, 10.1, 2.14], [2.43, 2.73, 11.22], [1.34, 4.66, 6.33], [12.4, 1.77, 13.53], [11.91, 2.53, 2.84], [5.71, 5.17, 9.55], [12.75, 5.98, 2.0], [14.71, 4.59, 9.38], [0.6, 11.34, 11.2], [0.7, 11.08, 0.71], [3.61, 13.03, 2.04], [11.58, 5.05, 14.14], [1.06, 11.03, 3.99], [7.51, 4.06, 14.94], [2.35, 7.2, 8.72], [14.4, 10.16, 7.39], [3.22, 12.82, 13.31], [11.26, 1.27, 6.69], [8.82, 3.06, 8.81], [10.02, 14.18, 3.19], [10.74, 14.61, 9.3], [11.26, 11.26, 8.21], [7.62, 10.6, 9.72], [5.67, 6.73, 1.24], [8.61, 10.71, 13.56], [9.14, 10.08, 2.43], [4.3, 11.53, 5.73]], "Se": [[10.41, 3.05, 13.57], [5.9, 8.11, 3.21], [5.03, 12.69, 14.82], [11.13, 12.47, 10.28], [10.49, 5.73, 1.18], [9.73, 14.46, 7.12], [5.8, 4.45, 1.75], [2.54, 10.4, 2.16], [10.15, 14.39, 0.87], [12.13, 14.52, 12.9]], "Te": [[0.49, 13.96, 11.13], [6.5, 12.57, 11.05], [6.14, 9.9, 14.48], [1.48, 10.44, 8.92], [6.52, 2.28, 7.87], [12.11, 4.63, 10.35], [4.55, 7.51, 10.51], [13.01, 4.5, 4.18], [5.45, 13.62, 7.02], [10.55, 9.99, 0.23], [12.43, 8.93, 8.63], [8.96, 9.17, 11.44], [8.44, 13.2, 12.86], [3.05, 4.53, 8.27], [14.35, 6.22, 7.22], [0.17, 2.29, 6.19], [3.2, 14.15, 10.96], [8.77, 11.07, 7.4], [1.15, 13.51, 14.78], [5.53, 9.51, 8.6], [5.93, 12.21, 3.46], [3.55, 7.6, 14.97], [2.76, 10.45, 12.39], [6.26, 6.44, 6.96], [1.67, 3.99, 2.16], [0.62, 8.87, 5.43], [9.17, 1.2, 10.67], [14.23, 3.01, 12.16], [13.09, 8.52, 2.42], [4.0, 0.8, 6.15], [12.92, 0.97, 8.67], [2.9, 5.32, 12.17], [14.78, 8.95, 14.38], [11.67, 6.72, 12.1], [14.1, 5.11, 14.9], [13.1, 12.32, 6.65], [5.02, 1.97, 11.65], [4.51, 0.87, 2.52], [7.28, 1.39, 14.89], [6.55, 3.98, 5.7], [1.4, 1.92, 13.71], [2.17, 13.05, 5.09], [10.42, 3.71, 6.76], [13.54, 1.49, 0.95], [9.3, 7.96, 3.98], [10.2, 11.79, 4.14], [1.36, 7.26, 1.62], [1.73, 0.8, 7.87], [1.84, 1.28, 2.91], [2.99, 4.93, 4.35], [11.87, 8.42, 4.91], [13.99, 11.89, 2.59], [8.46, 5.45, 10.11], [8.9, 6.93, 7.76], [13.45, 10.66, 12.52], [12.3, 0.4, 4.35], [4.59, 1.24, 14.59], [7.48, 7.25, 14.45], [0.73, 6.64, 10.9], [6.11, 4.41, 12.51], [9.32, 3.01, 2.66], [8.29, 0.88, 4.15]]}}, "density": {"method": "The volume that VASP's r²SCAN+rVV10 gave after the learned potential's quench.", "known_error": "It was about 4% under the measured density in 32 chalcogenide glasses and films.", "g_per_cm3": 5.3}, "thermal_conductivity": {"method": "Calculated by the harmonic theory of Allen and Feldman, in r²SCAN+rVV10 without spin, by our plane-wave PAW DFT code. That relaxed the cell's atoms again at its volume, to 0.003 eV/Å, and found its force constants by perturbation theory, at 300 eV and Γ. They were interpolated to 4×4×4 wavevectors. The long-ranged forces of the Born charges are left out in this cell, and the levels there are smeared by 0.05 eV. A mode's diffusivity sums its couplings to the others by the heat flux, and we gave that sum's delta function a Gaussian's standard deviation of 0.29 meV, which is four spacings of the lower half of the modes. The modes have Bose–Einstein statistics, and the structure is frozen at every temperature. Anharmonicity, the long free paths of sound waves, any electrons' heat and a film's interfaces are left out.", "known_error": "It usually reads low, and it failed its check on changes. For about 35 chalcogenide glasses and films at room temperature, it gave a median of about 0.75 of the measured value, and 0.6 to 1.15 for eight in ten. Most bulk selenides read about 0.7, as did Ge₂Sb₂Te₅, the best-measured film, while one laboratory's films and two Te-rich glasses mostly read high. It followed the changes among bulk Ge–Ga–Se glasses, but among like tellurides it did worse than assuming none. Other temperatures are unchecked, and many such glasses soften or crystallise below 600 K.", "at_300_k_w_per_m_k": 0.125, "along_x_y_and_z_at_300_k_w_per_m_k": [0.114, 0.132, 0.128], "by_temperature_w_per_m_k": {"100 K": 0.118, "150 K": 0.122, "200 K": 0.124, "250 K": 0.124, "300 K": 0.125, "400 K": 0.125, "500 K": 0.125, "600 K": 0.125}, "notes_on_the_results": {"cautions": ["Its response to a field was very uneven, or off by over 10% by the program's estimate, so it was run again without the field."]}}, "run_times": ["r²SCAN+rVV10 relaxation, perturbation theory with a field and Allen–Feldman sums in our DFT code (100 atoms): 3,080 s on 16 vCPUs (AMD EPYC).", "r²SCAN+rVV10 relaxation, perturbation theory and Allen–Feldman sums in our DFT code (100 atoms): 2,818 s on 16 vCPUs (AMD EPYC)."]}